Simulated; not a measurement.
{"formula": "Sr2Pd6Ge", "space_group": "C2/m", "property": "orbital make-up of the electronic states", "method": {"name": "r²SCAN, with Löwdin's projections of the states", "program": "our DFT code", "known_error": "In our tests on 61 crystals, our DFT code and VASP agreed within 0.05 eV on a centre and 1 point on a share nine times in ten, but another choice of orbitals often changes a share by 10 to 60% of itself, and typically moves a centre by 0.1 eV, or by 0.3 for an early metal's d and 0.7 for a metal's p."}, "notes": ["Our DFT code projects the states on free atoms' orbitals, made orthogonal by Löwdin's method, and our own script averages over energy, so counts and shares are approximate.", "A shell's centre is the mean energy of the middle 80% of its filled states, over all its element's atoms, and its marks are the means around their 10% and 90% points. Its count includes its share of the bonds, so a formally empty shell has one too.", "Energies are from the Fermi level, and states are counted down to −12 eV, or −17 for Ge 4s and Ge 4p. A shell may have gaps between its marks, so its centre is a mean and needn't be a level. Weight in a distant band can pull a mark far out, and the centre too.", "Densities of states are of both spins, and are converged to about 5%, except beside narrow peaks and in dips. Those at the Fermi level are averaged over about 0.1 eV, so beside a steep edge they take in its tail.", "The rest of the states lies in shells that aren't named, such as most elements' outer s, or in no orbital, as between the atoms. Most metals' empty p shells aren't projected on, so their neighbours' counts and shares take in part of that weight.", "The empty d shell of Sr is projected on for the shares, and not for the counts.", "The d shell of Sr is wide enough to take in part of the neighbours' states, so its weight at the Fermi level can be too high."], "structure": {"cell": {"a": 10.046, "b": 5.778, "c": 6.14, "beta": 105.5}, "sites": [["Sr", "4i", 0.3617, 0, 0.1692], ["Pd", "4i", 0.1155, 0, 0.6893], ["Pd", "8j", 0.1385, 0.2543, 0.3127], ["Ge", "2a", 0, 0, 0]], "relaxed_in": "r²SCAN", "starting_structure": "a calculated one from the Alexandria database"}, "values": {"filled_shells": {"Pd 4d": {"electrons_per_atom": 9.5, "centre_eV": -2.75, "lower_mark_eV": -4.2, "upper_mark_eV": -1.3}, "Ge 4s": {"electrons_per_atom": 1.5, "centre_eV": -9.27, "lower_mark_eV": -9.9, "upper_mark_eV": -2.9}, "Ge 4p": {"electrons_per_atom": 2.8, "centre_eV": -3.81, "lower_mark_eV": -5.3, "upper_mark_eV": -0.9}}, "states_at_the_fermi_level_per_eV_per_atom": 0.25, "mean_states_per_eV_per_atom_in_ranges_from_the_fermi_level": {"−1.5 to 0 eV": 0.71, "−0.3 to 0 eV": 0.24, "0 to 0.3 eV": 0.29, "0 to 1.5 eV": 0.37}, "shares_at_the_fermi_level_percent": {"Pd 4d": 37, "Sr 4d": 16, "Ge 4p": 15, "Ge 4s": 1, "the rest": 31}, "states_at_the_fermi_level_per_eV_per_atom_of_its_element": {"Sr 4d": 0.19, "Pd 4d": 0.14, "Ge 4s": 0.025, "Ge 4p": 0.34}}, "ground_state": {"method": "r²SCAN", "program": "our DFT code", "energy_above_hull_meV_per_atom": 24, "magnetic_order": "none"}, "notes_on_the_results": {"notes": ["Within 1.5 eV of the Fermi level the density of states, per eV and atom and averaged over about 0.1 eV, is highest (1.50) at −1.30 eV. Within 1.5 eV of the Fermi level it is lowest (0.16) at +1.10 eV.", "The remaining notes are on the crystal's structure and ground state.", "The crystal lies 24 meV per atom above another structure of this formula, one built by analogy with a form of Ac₂Pd₆Ge, in space group Fm-3m."]}, "run_times": {"this_property": ["Our DFT code, r²SCAN single point with density of states, 2 runs (9 atoms, 384 k-points, 2,156-point k-mesh for the density of states): 42 to 94 s each on 16 vCPUs.", "Of these, the runs added for the analysis of the shells (methods run: r²SCAN) used 25 vCPU-minutes.", "Of these, the runs added for the analysis of the Fermi level (methods run: r²SCAN) used 11 vCPU-minutes.", "A calculation may also rest on runs that weren't added for it."]}}